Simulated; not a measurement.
{"material": "amorphous Al₆₃Ca₃₇ oxide", "family": "silicate glasses and oxynitrides", "design": {"base": "Al", "second": "Ca", "second_percent": 37, "third": null, "third_percent": 0, "fourth": null, "fourth_percent": 0, "nitrogen": 0}, "nominal_atomic_percent": {"Al": 27.21, "Ca": 15.98, "O": 56.8}, "method": "One cell of this glass, which learned potentials quenched from the melt and DFT then relaxed. One cell's values scatter about the glass's. Springs kept the hot anions from pairing. So fast a quench leaves more disorder than a real glass has, and the composition may really crystallise or unmix. VASP then calculated the cells in r²SCAN+rVV10 at one k-point, without spin. A cell counts as relaxed if no force is over 0.15 eV/Å. A learned potential proposes how the ions follow a strain or a field, and directions in which it slides are pinned. That can leave one cell's modulus a fifth too high. The moduli are Voigt's averages, an upper bound. Neighbours are counted within 1.32 times the cation's usual distance to its three nearest anions, and their means are over the cations. The mean bond length averages each kind of bond's median. The formation energy is from the elements' crystals and molecules, whose runs had their own cutoff and k-meshes, with no correction. The electrons' responses are plain r²SCAN's. The spectrum is of independent electrons on a finer mesh, with the empty bands raised by HSE06's shift. Tauc's line is fitted where α is 30,000 to 200,000 per cm, and no gap is given where it ends well below the cells' lowest transitions. The index is at 633 nm, from ε∞ in a finite field, with that spectrum's dispersion.", "check_against_measurements": {"summary": "Against measurements on dense films and bulk glasses of oxides and oxynitrides, this method's mean error, and its root-mean-square error in a change, were: density 1% low and 5% (45 cases); Young's modulus 18% low and 21% (29 cases); index 1% high and 3% (34 cases); dielectric constant κ 3% low and 37% (76 cases); Tauc gap 13% low and 23% (31 cases, and 1 with no value). Over amorphous materials of all sorts, they were 1% high and 2% for 50 bond lengths, and 1% high and 13% for 53 coordination numbers. No formation energy or thermal conductivity was compared.", "properties": {"density": {"bar": "met", "least_change_taken_as_resolved": "12%"}, "Young's modulus": {"bar": "missed, with an error in a change of 21% (23% among films), against a bar of 11% and 64% for predicting no change", "least_change_taken_as_resolved": "26%"}, "refractive index": {"bar": "missed, with an error in a change of 4.1% among films, against a bar of 3.5% and 19% for predicting no change", "least_change_taken_as_resolved": "7%"}, "dielectric constant κ": {"bar": "missed, with an error in a change of 37% (45% among films), against a bar of 15% and 90% for predicting no change", "least_change_taken_as_resolved": "57%"}, "Tauc gap": {"bar": "missed, with an error in a change of 23%, against a bar of 9% and 39% for predicting no change", "least_change_taken_as_resolved": "26%"}, "mean bond length": {"bar": "missed, with an error in a change of 2.7% among films, against a bar of 2% and 22% for predicting no change", "least_change_taken_as_resolved": "4%"}, "mean coordination number": {"bar": "missed, with an error in a change of 13% (15% among films), against a bar of 10% and 69% for predicting no change", "least_change_taken_as_resolved": "17%"}}}, "atoms_in_the_cell": {"Al": 28, "Ca": 16, "O": 58}, "density_g_per_cm3": 2.899, "youngs_modulus_gpa": 73.226, "mean_coordination": 4.705, "mean_bond_length_angstrom": 2.024, "formation_energy_ev_per_atom": -3.251, "bulk_modulus_gpa": 53.065, "shear_modulus_gpa": 28.829, "failures": [], "structure_from_the_learned_potential": {"cubic_cell_side_angstrom": 11.0, "positions_angstrom": {"Al": [[7.191, 4.054, 10.485], [5.567, 6.2, 2.866], [4.179, 9.043, 2.369], [8.353, 5.408, 2.13], [5.755, 2.244, 6.411], [5.479, 10.59, 0.316], [2.06, 4.786, 10.909], [8.865, 2.008, 0.429], [5.227, 5.314, 6.057], [10.356, 7.816, 0.682], [1.106, 6.647, 8.999], [7.576, 0.112, 2.509], [7.006, 7.726, 6.694], [2.269, 10.377, 4.585], [4.309, 0.913, 4.119], [4.165, 0.885, 9.024], [10.37, 6.512, 3.903], [6.927, 10.592, 5.596], [4.179, 3.966, 3.915], [1.538, 2.497, 4.537], [6.029, 9.682, 8.439], [8.418, 9.962, 10.926], [10.885, 2.777, 6.648], [0.96, 8.858, 2.479], [4.878, 5.771, 0.17], [4.228, 7.051, 8.348], [9.837, 8.444, 8.545], [1.01, 2.918, 1.271]], "Ca": [[4.588, 2.67, 1.036], [10.363, 0.732, 3.275], [8.759, 3.542, 4.736], [7.326, 7.197, 10.375], [0.222, 0.782, 9.653], [2.525, 8.236, 0.011], [2.772, 3.143, 8.312], [2.181, 5.887, 2.755], [4.383, 8.193, 5.21], [2.243, 9.914, 7.941], [8.844, 5.598, 7.45], [1.624, 5.222, 6.117], [0.143, 8.457, 5.86], [8.231, 1.438, 8.277], [7.74, 8.213, 3.459], [10.049, 4.856, 10.794]], "O": [[5.532, 0.726, 5.374], [10.865, 7.498, 2.455], [4.408, 10.219, 8.616], [2.634, 1.066, 4.856], [4.26, 9.42, 0.69], [7.464, 2.533, 6.429], [2.423, 4.049, 4.203], [7.076, 10.617, 7.376], [1.555, 4.95, 9.194], [2.463, 3.07, 0.154], [4.498, 2.347, 3.24], [1.622, 3.022, 6.452], [2.596, 8.21, 2.429], [0.512, 9.324, 0.854], [9.344, 7.532, 4.892], [5.045, 3.638, 5.537], [2.425, 9.246, 5.87], [2.406, 0.973, 8.936], [5.113, 6.822, 9.774], [6.732, 9.763, 10.176], [4.462, 4.835, 2.362], [10.593, 2.498, 0.298], [8.247, 7.967, 7.895], [3.93, 5.764, 7.183], [8.568, 1.482, 2.092], [10.357, 2.009, 8.076], [9.339, 8.596, 10.271], [0.752, 9.973, 3.815], [10.75, 2.074, 4.992], [10.783, 6.995, 7.914], [4.91, 1.03, 10.571], [6.779, 6.007, 6.457], [0.469, 6.929, 10.593], [7.687, 2.439, 10.168], [5.327, 7.997, 3.113], [9.692, 5.035, 3.263], [8.265, 9.689, 1.649], [0.959, 6.643, 4.657], [7.986, 10.82, 4.202], [5.463, 8.162, 7.566], [2.551, 7.663, 8.706], [8.983, 6.649, 0.991], [8.182, 4.048, 1.019], [3.822, 10.241, 3.651], [6.635, 8.839, 5.388], [7.2, 5.808, 3.396], [3.142, 6.04, 0.392], [0.88, 4.699, 1.229], [4.583, 5.955, 4.543], [6.133, 6.465, 1.149], [8.111, 5.215, 9.526], [5.948, 0.115, 1.935], [10.925, 9.697, 8.038], [9.135, 0.432, 10.484], [1.137, 2.064, 2.761], [10.214, 4.367, 6.304], [4.795, 2.065, 7.873], [5.458, 4.203, 10.639]]}}, "structure_relaxed_by_dft": {"cubic_cell_side_angstrom": 11.001, "positions_angstrom": {"Al": [[7.198, 4.053, 10.481], [5.572, 6.189, 2.857], [4.185, 9.045, 2.376], [8.367, 5.394, 2.133], [5.755, 2.248, 6.417], [5.47, 10.586, 0.319], [2.064, 4.788, 10.91], [8.868, 2.021, 0.425], [5.228, 5.311, 6.057], [10.349, 7.819, 0.686], [1.11, 6.655, 9.001], [7.578, 0.104, 2.512], [7.007, 7.732, 6.696], [2.274, 10.376, 4.588], [4.313, 0.912, 4.115], [4.166, 0.89, 9.032], [10.38, 6.515, 3.903], [6.918, 10.59, 5.596], [4.182, 3.977, 3.917], [1.538, 2.494, 4.533], [6.037, 9.69, 8.448], [8.426, 9.962, 10.928], [10.882, 2.78, 6.64], [0.956, 8.863, 2.482], [4.88, 5.775, 0.171], [4.232, 7.068, 8.352], [9.839, 8.445, 8.552], [1.008, 2.922, 1.274]], "Ca": [[4.584, 2.683, 1.04], [10.353, 0.726, 3.284], [8.75, 3.561, 4.74], [7.328, 7.191, 10.381], [0.226, 0.787, 9.652], [2.515, 8.234, 0.027], [2.746, 3.13, 8.311], [2.186, 5.888, 2.755], [4.368, 8.165, 5.207], [2.248, 9.919, 7.942], [8.845, 5.597, 7.452], [1.636, 5.223, 6.106], [0.138, 8.469, 5.867], [8.243, 1.443, 8.274], [7.738, 8.206, 3.462], [10.056, 4.866, 10.796]], "O": [[5.537, 0.737, 5.376], [10.861, 7.503, 2.454], [4.415, 10.225, 8.627], [2.638, 1.067, 4.851], [4.253, 9.414, 0.691], [7.466, 2.547, 6.436], [2.419, 4.049, 4.192], [7.081, 10.618, 7.374], [1.558, 4.955, 9.195], [2.462, 3.072, 0.153], [4.506, 2.355, 3.244], [1.619, 3.024, 6.438], [2.594, 8.216, 2.441], [0.507, 9.322, 0.853], [9.348, 7.535, 4.891], [5.031, 3.634, 5.549], [2.426, 9.237, 5.872], [2.406, 0.978, 8.933], [5.121, 6.813, 9.771], [6.734, 9.771, 10.184], [4.462, 4.832, 2.343], [10.597, 2.509, 0.287], [8.256, 7.97, 7.892], [3.926, 5.805, 7.161], [8.569, 1.471, 2.082], [10.366, 2.013, 8.074], [9.332, 8.587, 10.274], [0.751, 9.975, 3.822], [10.747, 2.066, 4.994], [10.786, 7.002, 7.917], [4.895, 1.031, 10.588], [6.777, 6.013, 6.455], [0.465, 6.933, 10.594], [7.695, 2.441, 10.154], [5.317, 7.979, 3.122], [9.707, 5.037, 3.267], [8.281, 9.683, 1.651], [0.967, 6.651, 4.658], [7.983, 10.812, 4.205], [5.474, 8.171, 7.578], [2.556, 7.673, 8.717], [8.982, 6.643, 0.996], [8.198, 4.035, 1.013], [3.828, 10.239, 3.658], [6.625, 8.838, 5.385], [7.204, 5.783, 3.395], [3.143, 6.046, 0.385], [0.884, 4.707, 1.23], [4.583, 5.923, 4.528], [6.133, 6.478, 1.149], [8.123, 5.219, 9.53], [5.947, 0.086, 1.942], [10.933, 9.702, 8.053], [9.143, 0.433, 10.485], [1.128, 2.06, 2.761], [10.215, 4.375, 6.297], [4.791, 2.069, 7.877], [5.467, 4.207, 10.643]]}}, "run_times": ["melt and quench on the learned potential PET-MAD-S 1.6 (with VASP's single points, to correct its pressure), 6 runs (97 to 102 atoms): 5,630 to 8,192 s each on 4 vCPUs (AMD EPYC, Intel Xeon).", "r²SCAN+rVV10 relaxation in VASP, 6 runs (97 to 102 atoms): 185 to 486 s each on 16 vCPUs (AMD EPYC, Intel Xeon).", "r²SCAN response to a field in VASP, 4 runs (97 to 102 atoms): 1,032 to 1,737 s each on 16 vCPUs (AMD EPYC).", "r²SCAN+rVV10 force constants in VASP, 4 runs (97 to 102 atoms): 427 to 1,226 s each on 16 vCPUs (AMD EPYC, Intel Xeon).", "r²SCAN+rVV10 elastic constants in VASP, 6 runs (97 to 102 atoms): 607 to 1,176 s each on 16 vCPUs (AMD EPYC, Intel Xeon).", "HSE06 levels in VASP, 4 runs (97 to 102 atoms): 119 to 206 s each on 16 vCPUs (AMD EPYC, Intel Xeon).", "r²SCAN optical spectrum in VASP, 4 runs (97 to 102 atoms): 523 to 919 s each on 16 vCPUs (AMD EPYC)."]}